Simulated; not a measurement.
{"formula": "TiNiPtGa", "space_group": "I-4m2", "property": "optical response and colour of a metal", "method": {"name": "r²SCAN", "program": "dft", "known_error": "In our tests on 21 metals, its reflectance near 633 nm missed the measured one by 4 percentage points in the median, but by 19 to 28 in copper, TiN and AuAl₂, and in an earlier test by 38 in VN."}, "notes": ["The spectrum is that of independent particles, without local fields or spin–orbit coupling. The free electrons' damping isn't calculated, but taken as 0.1 eV. The transitions between bands are smeared by 0.1 eV, and their lifetimes, which would smooth peaks and dips, are left out.", "A reflectance is a flat surface's at normal incidence, and the colour is that of its mirror reflection in daylight. They and ε are means over polarisations. The film is free-standing and has that mean ε, and the sunlight is AM1.5G. The sphere is far smaller than the wavelength, and a value for a range is a mean over photon energy. The dip is the lowest clear local minimum from 390 to 750 nm, and its place is only rough.", "These are the figures of the magnetic order that is given, and can change much with that order. The plasma energy and colour can be far off if the moments are false.", "The lowest plasmon is taken as the first energy at which ε₁ rises through zero with an ε₂ under 2, or under 5 if that zero is sharp. The strongest peak of energy loss can lie far higher. Over 8 eV ε₁ often grazes zero, so the plasmon can be many eV wide, and another zero could have counted. Its energy hasn't been tested against measurement.", "The remaining notes are on the crystal's structure and ground state.", "r²SCAN can give a metal moments that are too large, or that the real one lacks, and can choose the wrong order."], "structure": {"cell": {"a": 3.955, "c": 7.087}, "sites": [["Ti", "2a", 0, 0, 0], ["Ni", "2c", 0, 0.5, 0.25], ["Pt", "2d", 0, 0.5, 0.75], ["Ga", "2b", 0, 0, 0.5]], "relaxed_in": "r²SCAN", "starting_structure": "a calculated one from the Alexandria database"}, "values": {"unscreened_plasma_energy_of_free_electrons_eV": 1.84, "least_unscreened_plasma_energy_over_polarisations_eV": 1.48, "polarisation_of_plasmon_and_onset": "along c", "lowest_plasmon_eV": 14.77, "interband_onset_eV": null, "reflectance_percent": {"450 nm": 49, "550 nm": 55, "633 nm": 53, "650 nm": 52}, "permittivity_at_633_nm": {"ε1": 13, "ε2": 24}, "dip_in_reflectance": {"wavelength_nm": 450, "reflectance_percent": 49}, "interband_ε2": {"0.5 eV": 28, "0.75 eV": 36, "1 eV": 37, "1.25 eV": 33, "1.5 eV": 35, "2 eV": 26, "3 eV": 20, "5 eV": 10}, "colour_CIELAB": {"L*": 79, "a*": -3, "b*": 5, "C*": 6}, "sunlight_absorbed_by_an_opaque_piece_percent": 44, "daylight_through_a_10_nm_film_percent": 17, "width_of_hyperbolic_range_eV": 0.0, "absorption_of_a_small_sphere_in_water_um2_per_um3": {"400 to 700 nm": 11, "700 to 1350 nm": 3.4}, "mean_interband_ε2_from_800_to_2500_nm": 35}, "ground_state": {"method": "r²SCAN", "program": "dft", "energy_above_hull_meV_per_atom": 13, "magnetic_order": "ferromagnetic"}, "notes_on_the_results": {"notes": ["The free electrons' plasma energy is 1.84 eV (1.5 across c and 2.4 along c). The plasmon is given for light polarised along c, where the crystal conducts best. That polarisation's ε₁ first rises through zero at 0.23 eV, but with an ε₂ of 83 that is too damped to count as a plasmon. The lowest zero that is sharp, or has little loss, is the plasmon at 14.77 eV.", "Up to 8 eV, the mean ε₂ of the transitions between bands has local peaks of 37 at 1.0 eV and 27 at 2.2 eV. For light polarised along c, the ε₂ of the transitions between bands is already over 1 at 0.3 eV, the lowest energy that is looked at, so no onset is given. A clear window, in which it stays under 1 just above the plasmon, is looked for only where the plasmon lies under 5 eV.", "The absorption of a small sphere of it in water has no strong, clear peak between 0.5 and 5 eV, but rises to 51 μm² per μm³ by 5 eV. The sphere's plasmon needs ε₁ near −3.5 and a small ε₂.", "From 1.54 eV to 1.88 eV, ε₁ is negative for one polarisation and positive for another, and that is the widest of several such stretches. But to count as hyperbolic it has to be larger in size than ε₂ in both, and no such range is 0.05 eV wide. Within that stretch it comes nearest at 1.72 eV, where ε is 11 + 22i across c and −3.0 + 29i along c."]}, "run_times": {"this_property": ["r²SCAN single point with independent-particle optics (4 atoms, 3,888 k-points, 972-point k-mesh for the optics, 65 bands, k·p interpolation between the k-points, spin-polarised): 2.1 min on 4 vCPUs (AMD EPYC)."]}}